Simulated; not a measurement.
{"formula": "SrCu2O3", "space_group": "Cmmm", "property": "electric field gradients and quadrupole couplings", "method": {"name": "r²SCAN", "program": "dft", "known_error": "In our tests on 74 crystals, none a known magnet or with a U, 83 quadrupole couplings lay typically 10% from the measured ones, but small ones can be far off, and in four salts with nearly degenerate d orbitals Fe's Mössbauer splittings were mostly 1.6 to 3 times too large."}, "notes": ["The gradients are for atoms at rest. Vzz is the tensor's principal value of largest size. A coupling is the size of eQVzz/h, for the isotope's tabulated quadrupole moment Q (Stone, IAEA, INDC(NDS)-0833, 2021). A site's number counts its element's sites in the structure's order.", "The gradients are those of the magnetic state, whose order, uneven filling of the orbitals or slight distortion can give a site a gradient or an asymmetry that the structure's symmetry forbids. Where it makes a site's atoms differ, the largest is given. An NQR line leaves out the hyperfine field of that order, which would split it.", "The remaining notes are on the crystal's structure and ground state.", "The measured crystal that matches it was made under high pressure, and may be only metastable at normal pressure.", "r²SCAN can choose the wrong magnetic order, or give one to a crystal that really has none."], "caution": "Some of these results are doubtful; see the notes after them.", "values": {"sites": {"Sr": {"Vzz_1e21_V_per_m2": -4.66, "asymmetry": 0.0, "isotope": "87Sr", "quadrupole_coupling_size_MHz": 34.4, "highest_NQR_line_MHz": 5.73}, "Cu": {"Vzz_1e21_V_per_m2": 2.54, "asymmetry": 0.59, "Vzz_axis": "along a (towards a neighbouring O)", "isotope": "63Cu", "quadrupole_coupling_size_MHz": 13.5, "highest_NQR_line_MHz": 7.15}, "O1": {"Vzz_1e21_V_per_m2": 11.0, "asymmetry": 0.47, "isotope": "17O", "quadrupole_coupling_size_MHz": 6.8, "highest_NQR_line_MHz": 1.96}, "O2": {"Vzz_1e21_V_per_m2": 7.89, "asymmetry": 0.98, "isotope": "17O", "quadrupole_coupling_size_MHz": 4.88, "highest_NQR_line_MHz": 1.3}}}, "structure": {"cell": {"a": 3.919, "b": 11.526, "c": 3.504}, "sites": [["Sr", "2a", 0, 0, 0], ["Cu", "4j", 0, 0.3347, 0.5], ["O", "2c", 0.5, 0, 0.5], ["O", "4j", 0, 0.1704, 0.5]], "relaxed_in": "r²SCAN", "starting_structure": "a measured one from the Crystallography Open Database"}, "ground_state": {"method": "r²SCAN", "program": "dft", "energy_above_hull_meV_per_atom": 8, "magnetic_order": "antiferromagnetic"}, "notes_on_the_results": {"notes": ["By Löwdin's projections, Cu's d orbitals hold 9.33 electrons, and dxy + dx²−y² − (dxz + dyz)/2 − dz² is +0.21, with z along the axis of Vzz. These counts move charge from anions to cations, so they compare only between sites with like neighbours, and to about 0.03 electron. A positive imbalance makes Vzz more positive, but uneven p orbitals, which aren't counted, often outweigh it.", "Where the asymmetry is near 1, Vzz's sign and axis say little.", "The remaining notes are on the crystal's structure and ground state.", "Without a U, the gap in r²SCAN of a compound with moments on an open d shell can be several times too narrow."]}, "run_times": {"this_property": ["r²SCAN single point with electric field gradients (12 atoms, 245 k-points, spin-polarised): 10 s on 16 vCPUs (AMD EPYC).", "r²SCAN single point (12 atoms, 245 k-points, spin-polarised): 16 s on 16 vCPUs (AMD EPYC).", "Together these used 6.9 vCPU-minutes."]}}